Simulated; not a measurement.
{"formula": "InCrF6", "space_group": "R-3", "property": "magnetic ground state among collinear orders", "method": {"name": "r²SCAN+U (U = 1 eV on Cr)", "program": "dft", "known_error": "On oxides and halides with a U in our tests, it told rightly whether a magnet has a net moment or is an antiferromagnet in 158 of 184, missed measured ordered moments by 0.3 μB on average, and gave an order to 10 of 11 that really have none. Its competing phases and elements may have used one too. Put on one zero, their energies agreed within 0.13 meV per atom in nine of ten, but about one magnetic run in fifty ended in another state."}, "notes": ["The moments are spins alone, and a site's is that within a sphere whose radius is about 0.4 of its atom's shortest bond.", "In our tests on five chlorides and bromides, the gap in r²SCAN with a U was up to 1.5 eV too narrow. We have tested no fluoride, whose gap may be several eV too narrow."], "caution": "Some of these results are doubtful; see the notes after them.", "structure": {"cell": {"a": 5.101, "c": 13.919}, "sites": [["In", "3a", 0, 0, 0], ["Cr", "3b", 0, 0, 0.5], ["F", "18f", 0.0171, 0.3747, 0.2466]], "relaxed_in": "r²SCAN+U (U = 1 eV on Cr)", "starting_structure": "a calculated one, made by putting other elements into a structure from the Materials Project or the Crystallography Open Database and relaxing it with the learned potential PET-OMat"}, "values": {"magnetic_order": "ferromagnetic", "kind_of_order_is_decided_in_this_method": false, "net_moment_μB_per_formula_unit": 3.0, "magnetisation_T": 0.33, "site_moments_μB": {"Cr": 2.42}, "list_of_orders": [{"order": "parallel spins", "energy_meV_per_magnetic_atom": 0}, {"order": "spins opposed in 2/3 of the Cr–Cr pairs at 5.10 Å and 1/3 at 5.50 Å", "energy_meV_per_magnetic_atom": 0.4}, {"order": "spins opposed in none of the Cr–Cr pairs at 5.10 Å and all at 5.50 Å", "energy_meV_per_magnetic_atom": 0.6}, {"order": "spins opposed in 2/3 of the Cr–Cr pairs at 5.10 Å and 2/3 at 5.50 Å", "energy_meV_per_magnetic_atom": 0.6}]}, "ground_state": {"method": "r²SCAN+U", "program": "dft", "energy_above_hull_meV_per_atom": 0}, "notes_on_the_results": {"notes": ["By their coarse meshes of k-points, the list's energies can be several meV off.", "The lowest orders that were compared lie within 1 meV per magnetic atom of each other, so in this method the crystal would order only below about 10 K, if at all, unless other pairs of spins couple more strongly.", "The magnetic order is undecided, since the lowest states are too close to rank with confidence. One of them has opposed spins and no net moment, and the values are for another.", "This is the lowest state found from five collinear starts. The list's distances and energies, per Cr, are from rougher runs with fewer k-points, on the structure relaxed from parallel spins. With the full k-points, and relaxed only where that promised a gain, the best other state lies 0.4 meV per Cr higher. The gap depends on the order: in r²SCAN+U and on the same k-points, another state, with opposed spins and no net moment, has a gap that is 0.21 eV wider. In the rougher runs, an opposed order at +0.6 meV per Cr has a gap in r²SCAN+U that is 0.26 eV wider than parallel spins'. The list leaves out the state without moments, which lies at +3579."]}}